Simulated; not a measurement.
{"reaction": "Hf(OMe)4 → HfH(OMe)3 + HCHO", "what": "β-Hydride elimination from OMe in tetramethoxohafnium, in the gas", "ligands": {"OMe": "methoxo"}, "about": "Each species is calculated as one uncharged molecule in vacuum, in its lowest form found, whatever its form in a real solid, liquid or vapour. Molecules are chosen to fill series, and some have never been made.", "series": ["β-Hydride elimination from OMe in M(OMe)4, in the gas", "β-Hydride elimination from X in Hf(OMe)3X, in the gas", "β-Hydride elimination from X in HfX4, in the gas", "β-Hydride elimination from OMe in Hf(OMe)Z3, in the gas"], "method": {"program": "The DFT code, in Gaussian basis sets, with all electrons and scalar relativity (X2C).", "structures": "Shapes, conformers and spins were searched with the learned potential OrbMol-v2. The lowest few of each spin were then relaxed in PBE0-D3(BJ), which also gave the harmonic vibrations. That used x2c-TZVPPall on C and H, and the energies' basis on other atoms.", "energies": "Single points on those structures, each with a search for lower electronic states, in x2c-TZVPPall (quadruple zeta from K on) with added diffuse functions, and with no counterpoise correction. Open shells are unrestricted, and so is a singlet where that lowers it. Each species has the spin that is lowest in ωB97M-V, which is the main method. ωB97M(2) is a double hybrid.", "CCSD(T)": "On restricted Hartree–Fock orbitals, in x2c-TZVPPall, plus MP2's change on going to x2c-QZVPPall with added diffuse functions. Hf to Hg instead have cc-pwCVTZ-PP and cc-pwCVQZ-PP, with core potentials. The valence is correlated, with any shells just under it, and the rest is frozen. It isn't extrapolated to a complete basis.", "thermal_terms": "An ideal gas at 1 bar, of rigid rotors with PBE0-D3(BJ)'s unscaled harmonic vibrations. The entropy of modes under about 100 cm⁻¹ is damped by Grimme's formula. Only one conformer counts, so entropies and free energies of floppy molecules are rough. All the methods share these terms, and the spin–orbit shift.", "charges_and_bond_orders": "Intrinsic charges and spin populations come from the DFT code's own form of intrinsic atomic orbitals, and bond orders are Wiberg–Mayer indices in similar orbitals.", "spin_orbit_coupling": "Its shift is that of self-consistent two-component PBE0, in a triple-zeta basis with spin–orbit core potentials on heavy atoms. A light degenerate radical has its first-order lowering instead, and a free F, Cl or Br atom has its hydride's shift plus that lowering (an atom's from the DFT code's built-in PBE atom)."}, "check_against_measurements": "This kind of step is unchecked, as the check had no such case. On 16 measured enthalpies of reductive elimination (of H2, CH4, SiH4 or a halogen, mostly from groups 13 and 14), ωB97M-V is off by a mean of 11 kJ/mol (3.7%), and passes the marks that were set beforehand.", "check_of_the_search": "Of 139 random reactions that were searched again, with 2.5 times the effort and other random starts, 0 of 263 species and 2 of 32 saddles came out over 4 kJ/mol lower. The largest fall in a barrier was 41 kJ/mol (13%). The reaction enthalpies moved by a mean of 0.1 kJ/mol (0.04%). That leaves out 1 whose repeat hadn't ended.", "products_less_reactants": {"enthalpy_at_298_K_kJ_per_mol": {"ωB97M-V": 242.4, "PBE0-D3(BJ)": 252.3, "r²SCAN-D4": 253.3, "ωB97M(2)": 243.6, "CCSD(T)": 250.5}, "agreement": "The 5 values agree on its sign. They span 11 kJ/mol, or 5% of ωB97M-V's.", "its_parts_kJ_per_mol": {"ωB97M-V electronic energy": 263.6, "spin–orbit shift": -0.4, "PBE0-D3(BJ) zero-point energy": -20.8, "heating to 298 K": 0.0}, "PBE0-D3(BJ)_entropy_at_298_K_J_per_mol_K": 158, "ωB97M-V_Gibbs_energy_at_1_bar_kJ_per_mol": {"298 K": 195, "500 K": 159, "700 K": 123}, "D3(BJ)_dispersion's_part_of_PBE0's_value_kJ_per_mol": 5.6}, "barrier": {"path": "One step, in the reactant's spin, in which a hydrogen moves from the ligand's β carbon to the centre, through a four-membered ring. No other mechanism was searched, and one may be faster.", "search": "It's the lowest found in 40 tries with the learned potential OrbMol-v2, refined in PBE0-D3(BJ). Only the potential's own saddle, which lies close by, was followed downhill to both sides. ", "check_against_measurements": "This reaction counts as unchecked, as the check had too few cases like it. A check on 9 measured activation energies (of β-hydride elimination from alkyls of B, Al and Ga, and of the decay of SiH4, Si2H6 and GeH4) missed its marks, as only 5 gave a saddle in PBE0. With ωB97M-V added for such saddles, 9 of the same cases give one, and ωB97M-V is off by a mean of 10 kJ/mol (6.3%), and most on Si2H6, whose saddle lies under its products. Its changes between like molecules are 83% off, and too few are clear for a verdict.", "notes": ["In enthalpy the saddle lies below the separate products, so parting those takes more than this barrier."], "from_the_separate_reactants_to_the_saddle_without_tunnelling": {"enthalpy_at_298_K_kJ_per_mol": {"ωB97M-V": 225.1, "PBE0-D3(BJ)": 237.1, "r²SCAN-D4": 231.5, "ωB97M(2)": 227.1, "CCSD(T)": 234.9}, "agreement": "The 5 values agree on its sign. They span 12 kJ/mol, or 5% of ωB97M-V's.", "its_parts_kJ_per_mol": {"ωB97M-V electronic energy": 243.2, "spin–orbit shift": -0.3, "PBE0-D3(BJ) zero-point energy": -16.0, "heating to 298 K": -1.8}, "PBE0-D3(BJ)_entropy_at_298_K_J_per_mol_K": 10, "ωB97M-V_Gibbs_energy_at_1_bar_kJ_per_mol": {"298 K": 222, "500 K": 218, "700 K": 213}, "D3(BJ)_dispersion's_part_of_PBE0's_value_kJ_per_mol": -4.4}, "saddle_in_PBE0-D3(BJ)": {"imaginary_wavenumber_cm⁻¹": 200, "breaking": [{"bond": "C–H", "length_Å": 2.475, "order": 0.05}, {"bond": "Hf–O", "length_Å": 2.622, "order": 0.15}], "forming": [{"bond": "Hf–H", "length_Å": 1.883, "order": 0.73}], "moving_hydrogen's_intrinsic_charge_e": -0.38, "centre's_intrinsic_charge_e": 1.44, "atoms_Å": "Hf 0.000 0.000 0.000; C -2.135 -0.711 2.344; O -1.090 -0.664 1.435; H -3.013 -0.174 1.967; H -2.425 -1.749 2.538; H -1.843 -0.261 3.299; C -2.638 -0.560 -1.495; O -2.406 0.481 -0.925; H -0.226 -1.117 -1.499; H -2.582 -1.532 -0.982; H -2.955 -0.574 -2.551; C 3.090 -0.604 0.908; O 1.786 -0.440 0.476; H 3.617 -1.318 0.267; H 3.115 -0.984 1.934; H 3.634 0.347 0.879; C -0.404 3.140 -0.741; O 0.042 1.853 -0.482; H 0.157 3.576 -1.574; H -1.467 3.141 -1.003; H -0.263 3.783 0.134"}}, "rates": {"method": "Transition-state theory for this one path, with no tunnelling or recrossing. It's capped where the step or its reverse would outrun the collisions of hard spheres 5 Å across. It's the forward rate alone, in the high-pressure limit, so a small molecule at a reactor's pressure can be far slower, and a surface far faster. The rates aren't checked against measurements, and an error of 10 kJ/mol changes one 8-fold at 300 °C. The methods share their entropies, whose error can be tenfold too, and isn't in the spread.", "200 °C": {"log10_of_the_rate_per_s": {"ωB97M-V": -11.1, "PBE0-D3(BJ)": -12.4, "r²SCAN-D4": -11.8, "ωB97M(2)": -11.3, "CCSD(T)": -12.2}, "spread_across_methods_in_powers_of_ten": 1.3, "in_ωB97M-V": {"set_by": "the saddle", "ΔH_kJ_per_mol": 225, "log10_of_the_prefactor_of_exp(−ΔH/RT)_per_s": 13.8}}, "300 °C": {"log10_of_the_rate_per_s": {"ωB97M-V": -6.6, "PBE0-D3(BJ)": -7.7, "r²SCAN-D4": -7.2, "ωB97M(2)": -6.8, "CCSD(T)": -7.5}, "spread_across_methods_in_powers_of_ten": 1.1, "in_ωB97M-V": {"set_by": "the saddle", "ΔH_kJ_per_mol": 225, "log10_of_the_prefactor_of_exp(−ΔH/RT)_per_s": 13.9}}, "400 °C": {"log10_of_the_rate_per_s": {"ωB97M-V": -3.4, "PBE0-D3(BJ)": -4.3, "r²SCAN-D4": -3.9, "ωB97M(2)": -3.6, "CCSD(T)": -4.2}, "spread_across_methods_in_powers_of_ten": 0.9, "in_ωB97M-V": {"set_by": "the saddle", "ΔH_kJ_per_mol": 225, "log10_of_the_prefactor_of_exp(−ΔH/RT)_per_s": 14.1}}}, "species": [{"species": "Hf(OMe)4", "name": "tetramethoxohafnium", "formula": "C4H12HfO4", "spin": "singlet", "starts_relaxed": {"by the learned potential": 32, "by DFT, until clearly higher": 1}, "in_PBE0-D3(BJ)": {"bonds_to_the_centre": [{"ligand": "OMe", "count": 4, "distances_Å": {"Hf–O": 1.915}, "bond_order": 0.96, "relaxed_force_constant_N_per_m": 408, "ligand's_intrinsic_charge_e": -0.39}], "angles_degrees": {"O–Hf–O": [109, 110]}, "centre's_charge_e": {"intrinsic": 1.58, "Bader": 2.69}, "dipole_moment_D": 0.06, "highest_filled_level_eV": -7.51, "orbital_gap_eV": 7.24, "zero_point_energy_kJ_per_mol": 433.2, "entropy_at_298_K_J_per_mol_K": 530, "strongest_harmonic_infrared_bands_[cm⁻¹,km/mol]": [[210, 117], [489, 280], [1229, 2054], [3002, 508], [3067, 325]], "atoms_Å": "Hf 0.000 0.000 0.000; C -1.729 -0.359 2.786; O -1.004 -0.218 1.616; H -2.666 -0.895 2.602; H -1.158 -0.920 3.533; H -1.976 0.620 3.212; C -1.537 -1.519 -2.493; O -0.899 -0.893 -1.437; H -1.780 -0.801 -3.283; H -0.901 -2.298 -2.926; H -2.470 -1.989 -2.163; C 3.018 -1.276 0.395; O 1.749 -0.748 0.228; H 3.200 -2.086 -0.318; H 3.142 -1.680 1.406; H 3.783 -0.508 0.240; C 0.259 3.214 -0.699; O 0.148 1.866 -0.403; H 1.310 3.503 -0.807; H -0.257 3.451 -1.635; H -0.182 3.825 0.096"}}, {"species": "HfH(OMe)3", "name": "hydridotrimethoxohafnium", "formula": "C3H10HfO3", "spin": "singlet", "starts_relaxed": {"by the learned potential": 32, "by DFT, until clearly higher": 1}, "in_PBE0-D3(BJ)": {"bonds_to_the_centre": [{"ligand": "H", "count": 1, "distances_Å": {"Hf–H": 1.851}, "bond_order": 0.82, "relaxed_force_constant_N_per_m": 164, "ligand's_intrinsic_charge_e": -0.36}, {"ligand": "OMe", "count": 3, "distances_Å": {"Hf–O": 1.904}, "bond_order": 1.02, "relaxed_force_constant_N_per_m": 418, "ligand's_intrinsic_charge_e": -0.36}], "angles_degrees": {"H–Hf–O": [105], "O–Hf–O": [113]}, "centre's_charge_e": {"intrinsic": 1.45, "Bader": 2.54}, "dipole_moment_D": 2.69, "highest_filled_level_eV": -7.58, "orbital_gap_eV": 7.27, "zero_point_energy_kJ_per_mol": 342.3, "entropy_at_298_K_J_per_mol_K": 470, "strongest_harmonic_infrared_bands_[cm⁻¹,km/mol]": [[576, 304], [1221, 1328], [1696, 309], [3013, 320], [3082, 204]], "atoms_Å": "Hf 0.000 0.000 0.000; H -0.645 -1.471 -0.921; C 1.922 -1.091 2.434; O 1.100 -0.710 1.383; H 2.919 -0.651 2.329; H 1.503 -0.771 3.393; H 2.029 -2.180 2.454; C -2.576 1.659 1.191; O -1.543 0.902 0.658; H -2.684 2.606 0.652; H -2.390 1.884 2.247; H -3.521 1.114 1.119; C 1.710 1.853 -2.109; O 0.972 1.016 -1.285; H 2.730 1.973 -1.730; H 1.768 1.435 -3.118; H 1.248 2.843 -2.174"}}, {"species": "HCHO", "name": "formaldehyde", "formula": "CH2O", "smiles": "C=O", "spin": "singlet"}], "run_times": ["search over shapes, conformers and spins, with the learned potential OrbMol-v2, 3 runs (4 to 21 atoms): 12 to 111 s each on 4 vCPUs (AMD EPYC, Intel Xeon).", "PBE0-D3(BJ) relaxations and vibrations, in the DFT code, 2 runs (17 to 21 atoms): 128 to 184 s each on 8 vCPUs (AMD EPYC).", "single points in four functionals, with PBE0's charges and bond orders, in the DFT code, 3 runs (17 to 21 atoms): 82 to 114 s each on 8 vCPUs (AMD EPYC).", "PBE0-D3(BJ) relaxations and vibrations, in the DFT code (4 atoms): 8 s on 4 vCPUs (AMD EPYC).", "single points in four functionals, with PBE0's charges and bond orders, in the DFT code (4 atoms): 11 s on 4 vCPUs (AMD EPYC).", "PBE0 single points without and with spin–orbit coupling, in the DFT code, 3 runs (17 to 21 atoms): 7 to 11 s each on 8 vCPUs (AMD EPYC).", "CCSD(T) in a triple-zeta basis, and MP2 in a quadruple-zeta one, in the DFT code, 2 runs (21 atoms): 399 to 528 s each on 32 vCPUs (AMD EPYC).", "CCSD(T) in a triple-zeta basis, and MP2 in a quadruple-zeta one, in the DFT code (17 atoms): 307 s on 16 vCPUs (AMD EPYC).", "PBE0 single points without and with spin–orbit coupling, in the DFT code (4 atoms): 3 s on 4 vCPUs (AMD EPYC).", "CCSD(T) in a triple-zeta basis, and MP2 in a quadruple-zeta one, in the DFT code (4 atoms): 4 s on 4 vCPUs (AMD EPYC).", "search for the saddle point, with the learned potential OrbMol-v2 (21 atoms): 514 s on 4 vCPUs (AMD EPYC).", "PBE0-D3(BJ) saddle search and vibrations, in the DFT code (21 atoms): 179 s on 8 vCPUs (AMD EPYC)."]}